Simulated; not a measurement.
{"fragment": "Al(N(CH3)3)", "formula": "AlC3H9N", "face": "NiAl(110)", "about": "Part of a network of reactions for the thermal atomic layer deposition of NiAl on itself. The slab was cut from the crystal at rev-vdW-DF2's lattice (a = 2.881 Å), and is 6.2 Å thick, with its lowest 50% of atoms held and Al and Ni outermost. In rev-vdW-DF2 it had the lowest surface energy of 8 endings of 5 low-index faces that aren't polar, each in its smallest cell, at chemical potentials midway between those of the film's equilibria with its two neighbouring solids. In rev-vdW-DF2's tests of this slab with Cl, CO and an adatom, a finer k-mesh than the energies' moved an energy of adsorption by up to 0.02 eV (1.2%), a wider cell (where the site was the same) by 0.01 eV (1.1%), and more held layers by 0.04 eV (2.9%), where the percentages are of those energies' mean size.", "method": "Plane-wave PAW DFT. rev-vdW-DF2 made the structures and vibrations, from starts that learned potentials proposed, and r²SCAN+rVV10, optB88-vdW and RPBE are single points on those structures. optB88-vdW is close kin to rev-vdW-DF2, so their agreement shows little, and RPBE has no dispersion, so it binds large fragments too weakly. A star marks what is adsorbed. Each fragment is alone in its cell on a clean face, where a film that grows is crowded and rough. Energies are electronic, with no zero-point energy unless they say so. The slab is Al32Ni32, with its lowest 32 atoms held, in a cell of 0.94 nm² by 25 Å, with a dipole correction. Its k-mesh is 2×2 shifted for structures and 3×3 for energies, which are extrapolated from a Gaussian smearing of 0.2 eV. Each energy had a search for lower electronic states. rev-vdW-DF2's also tested for a magnet, and the other methods have spin only where it found one. Free molecules and solids were relaxed in rev-vdW-DF2 too, in cells and meshes of their own, and each method has one cutoff for them and the slab. Atoms count as bonded within 1.22 times the sum of their covalent radii plus 0.1 Å, and hollows of different stacking aren't told apart. Wavenumbers are with the slab held still, so by the reduced mass the stretch of a bond to one of its atoms is too low, by up to about half where that atom is much the lighter.", "search": "The learned potential PET-MAD relaxed 112 starts, which were made by docking it at random sites. It then tried 96 changes to the lowest. Another learned potential relaxed 144 more starts. DFT relaxed 5 of the proposed structures.", "known_errors": ["Against 9 binding energies of H, O and small molecules on Ru, Rh and Ir, derived from measurements, the mean absolute error was 0.33 eV (29% of the mean size) in rev-vdW-DF2, 0.49 (43%) in r²SCAN+rVV10, 0.33 (29%) in optB88-vdW and 0.29 (25%) in RPBE. In rev-vdW-DF2, all of them were too strong. RPBE's error is mostly that of NH₃ and two alkanes, which it binds too weakly or not at all. In rev-vdW-DF2, 7 differences between them of over 0.2 eV (0.61 on average) were 25% off, and 100% had the right sign. So rev-vdW-DF2 missed our pass mark (0.2 eV and 25%, with differences under 50% off and 85% right in sign). Trends between faces are barely tested. No measured case had a halogen, a precursor or a large ligand, or was on Mo or a compound.", "In all 26 whole reactions that were checked against tabulated enthalpies (of metal halides, carbonyls and RuO₄), all four methods put the way from the gaseous precursor to the film too far uphill, by a mean 1.6 to 1.9 eV a molecule (47% to 57% of the mean size). Their spread doesn't show this error, and how it's shared among the steps is unknown.", "A random 75 early fragments were searched again, about three times as hard and from another seed. In rev-vdW-DF2 that found a state over 0.1 eV lower (3% of a mean formation energy) in 6 of them, by at most 0.8 eV. The larger ones among them had had about 50 to 65 starts on PET-MAD, where later ones have 112."], "formation_energy_eV": {"reaction": "Al(solid) + 3 CH4(g) + NH3(g) → Al(N(CH3)3)* + 3 H2(g)", "rev-vdW-DF2": 1.42, "r²SCAN+rVV10": 1.52, "optB88-vdW": 1.33, "RPBE": 2.71, "range": "1.38 eV, 79% of their mean size (0.19 eV without RPBE)", "signs": "agree"}, "in_rev-vdW-DF2": {"bonded": "Al to 2 Al and 2 Ni", "bonds_to_the_slab_Å": {"Al1–Ni(s)": [2.29, 2.29], "Al1–Al(s)": [2.65, 2.67]}, "own_bonds_Å": {"Al1–N6": 2.03, "C2–N6": 1.49, "N6–C7": 1.49, "N6–C11": 1.49}, "bader_charge_e": 0.9, "bader_charges_e": {"Al1": 0.96, "C2": 0.28, "N6": -1.16, "C7": 0.28, "C11": 0.28}, "work_function_eV": {"clean": 4.89, "with_it": 2.57}, "d_band_centre_of_the_bonded_atoms_when_clean_eV": -1.53, "largest_move_of_a_slab_atom_Å": 0.13, "wavenumbers_cm-1": "24 40 47 132 138 153 231 237 255 282 284 385 405 408 518 790 978 978 1037 1080 1080 1216 1227 1227 1392 1393 1422 1429 1430 1433 1449 1452 1461 2921 2923 2928 3009 3009 3010 3036 3038 3038", "structure_Å": "Al1 0.00 0.00 1.57; C2 -1.35 -0.49 4.06; H3 -1.39 -0.48 5.16; H4 -2.16 0.13 3.65; H5 -1.48 -1.52 3.69; N6 -0.04 0.04 3.60; C7 1.07 -0.80 4.11; H8 0.94 -1.83 3.74; H9 2.03 -0.41 3.74; H10 1.07 -0.80 5.21; C11 0.13 1.45 4.05; H12 0.13 1.49 5.15; H13 1.09 1.84 3.66; H14 -0.68 2.06 3.65; Al(s) 1.74 -1.23 -0.04; Al(s) -1.73 1.22 -0.04; Ni(s) -0.89 -1.28 -0.12; Ni(s) 0.91 1.26 -0.13"}, "run_times": ["a search for a fragment's poses with the learned potential PET-MAD (78 atoms): 422 s on 16 vCPUs (AMD EPYC).", "relaxations with a learned potential, and not DFT (78 atoms): 27 s on one shared H100.", "rev-vdW-DF2 relaxation of a slab, 6 runs (64 to 78 atoms): 23 to 165 s each on 16 vCPUs (AMD EPYC).", "rev-vdW-DF2 single point on a slab, with a search for lower electronic states, 3 runs (64 to 78 atoms): 12 to 166 s each on 16 vCPUs (AMD EPYC).", "r²SCAN+rVV10 single point on a slab, with a search for lower electronic states, 2 runs (64 to 78 atoms): 68 to 83 s each on 16 vCPUs (AMD EPYC).", "optB88-vdW single point on a slab, with a search for lower electronic states, 2 runs (64 to 78 atoms): 25 to 31 s each on 16 vCPUs (AMD EPYC).", "RPBE single point on a slab, with a search for lower electronic states, 2 runs (64 to 78 atoms): 17 to 21 s each on 16 vCPUs (AMD EPYC).", "rev-vdW-DF2 force constants of an adsorbate by finite differences in the DFT code, 3 runs (78 atoms): 214 to 259 s each on 16 vCPUs (AMD EPYC)."]}